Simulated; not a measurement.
{"formula": "CaCu7O12", "space_group": "Im-3", "property": "orbital make-up of the electronic states", "method": {"name": "r²SCAN, with Löwdin's projections of the states", "program": "our DFT code", "known_error": "In our tests on 61 crystals, our DFT code and VASP agreed within 0.05 eV on a centre and 1 point on a share nine times in ten, but another choice of orbitals often changes a share by 10 to 60% of itself, and typically moves a centre by 0.1 eV, or by 0.3 for an early metal's d and 0.7 for a metal's p."}, "notes": ["Our DFT code projects the states on free atoms' orbitals, made orthogonal by Löwdin's method, and our own script averages over energy, so counts and shares are approximate.", "A shell's centre is the mean energy of the middle 80% of its filled states, over all its element's atoms, and its marks are the means around their 10% and 90% points. Its count includes its share of the bonds, so a formally empty shell has one too.", "What a shell has below the lowest energy that is counted, as in the 2s bands of N, O and F, is left out, so its count can be short.", "Energies are from the Fermi level, and states are counted down to −12 eV. A shell may have gaps between its marks, so its centre is a mean and needn't be a level. Weight in a distant band can pull a mark far out, and the centre too.", "Densities of states are of both spins, and are converged to about 5%, except beside narrow peaks and in dips. Those at the Fermi level are averaged over about 0.1 eV, so beside a steep edge they take in its tail.", "The rest of the states lies in shells that aren't named, such as most elements' outer s, or in no orbital, as between the atoms. Most metals' empty p shells aren't projected on, so their neighbours' counts and shares take in part of that weight.", "The empty d shell of Ca is projected on for the shares, and not for the counts.", "The d shell of Ca is wide enough to take in part of the neighbours' states, so its weight at the Fermi level can be too high.", "The remaining notes are on the crystal's structure and ground state.", "Without a U, r²SCAN can turn an insulating oxide or halide with moments into a metal.", "r²SCAN can give a metal moments that are too large, or that the real one lacks, and can choose the wrong order."], "structure": {"cell": {"a": 7.213}, "sites": [["Ca", "2a", 0, 0, 0], ["Cu", "6b", 0, 0.5, 0.5], ["Cu", "8c", 0.25, 0.25, 0.25], ["O", "24g", 0, 0.1729, 0.3118]], "relaxed_in": "r²SCAN", "starting_structure": "a calculated one from the Alexandria database"}, "values": {"filled_shells": {"Cu 3d": {"electrons_per_atom": 9.0, "centre_eV": -3.33, "lower_mark_eV": -5.7, "upper_mark_eV": -1.2}, "O 2p": {"electrons_per_atom": 5.0, "centre_eV": -3.18, "lower_mark_eV": -6.1, "upper_mark_eV": -0.5}}, "states_at_the_fermi_level_per_eV_per_atom": 0.41, "mean_states_per_eV_per_atom_in_ranges_from_the_fermi_level": {"−1.5 to 0 eV": 0.94, "−0.3 to 0 eV": 0.76, "0 to 0.3 eV": 0.17, "0 to 1.5 eV": 0.28}, "shares_at_the_fermi_level_percent": {"O 2p": 67, "Cu 3d": 29, "the rest": 3}, "states_at_the_fermi_level_per_eV_per_atom_of_its_element": {"Ca 3d": 0.016, "Cu 3d": 0.34, "O 2p": 0.46}}, "ground_state": {"method": "r²SCAN", "program": "our DFT code", "energy_above_hull_meV_per_atom": 59, "magnetic_order": "antiferromagnetic"}, "notes_on_the_results": {"notes": ["Within 1.5 eV of the Fermi level the density of states, per eV and atom and averaged over about 0.1 eV, is highest (1.31) at −0.55 eV. It stays above half of that from −1.53 to −0.08 eV, which reaches beyond those 1.5 eV. Within 1.5 eV of the Fermi level it is lowest (0.017) at +0.30 eV."]}, "run_times": {"this_property": ["Our DFT code, r²SCAN single point with density of states, 2 runs (40 atoms, 5×5×5 k-mesh, 9×9×9 k-mesh for the density of states, spin-polarised): 44 to 56 s each on 16 vCPUs (AMD EPYC).", "Of these, the runs added for the analysis of the shells (methods run: r²SCAN) used 15 vCPU-minutes.", "Of these, the runs added for the analysis of the Fermi level (methods run: r²SCAN) used 12 vCPU-minutes.", "A calculation may also rest on runs that weren't added for it."]}}